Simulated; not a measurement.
{"material": "amorphous SiO₂/largely crystalline HfO₂ with an oxide layer of U, at 3.6×10¹⁴ cations/cm²", "family": "thinner and thicker dipole layers between amorphous silica and largely crystalline hafnia", "design": {"dopant": "U", "codopant": null, "share": 50, "cations": 4}, "added_cations_1e14_per_cm2": {"U": 3.63}, "method": "Learned potentials made this structure. NEP89 quenched the two films, and PET-MAD relaxed them, and then, with every mass set to 25 u, melted the middle of the stack at 5000 K, held it at 3200 K for 4.5 ps, cooled it to 1400 K in 9 ps and then to 100 K, and relaxed it. r²SCAN at 500 eV (PAW, Γ point, dipole correction) then relaxed it for up to 12 steps, towards 0.12 eV/Å. Atoms tagged 0 stayed where the potentials put them, and those tagged 2 moved as one body. The undoped stacks' and crystalline oxides' values were calculated beforehand in the DFT code, with the same PAW files. A threshold shift is the vacuum step of a blank, which is the same stack with a layer of HfO₂, less this stack's. The blank's layer has as many cations as this one. What HSE06 adds to the blank is taken from a blank with eight. No cell was tested for whether bonds still join the silica to the hafnia.", "check_against_measurements": "At this dose the method failed its check. With La, Al and Y, mean shifts from the blank were 0.165 V off, where predicting no shift gives 0.166, though the three came out in the measured order. From the stack with no layer, which wasn't the check's zero, they were 0.05 V off. The measured values were interpolated or scaled from other doses, and the other elements and quantities are unchecked at this one. No measured shift was compared for U.", "limits": "There is no silicon channel, gate metal or fixed charge, and the layer was put at the interface by hand. The potentials have no explicit long-range electrostatics. PET-MAD's energies favour large dipoles more than r²SCAN's do, so it probably exaggerates differences between layers. The slab's free faces can set its gap. The melt's height is fixed by an assumed volume for each oxide, which the added thickness mostly repeats.", "note": "This is one small glass. Its step scatters from glass to glass by 0.6 to 1.2 V, depending on the layer, so only the mean of many is a prediction. A state's shares are as the DFT code divides it among the atoms, and another division would give other shares.", "zero_of_the_shifts": "The blank only adds HfO₂ to HfO₂, which should shift nothing, yet its vacuum step lies 0.21 ± 0.05 V from that of the stack with no layer, for an unknown cause. So the zero of these shifts is unsure by about that much, and those from the blank were mostly more negative than the measured ones.", "threshold_shift_of_all_cells_V": {"mean": -0.295, "standard_error": 0.068, "cells": 122, "mean_from_the_stack_with_no_layer": -0.094}, "left_out_of_the_mean_because": "the gap was under 0.2 eV", "r2SCAN": {"vacuum_step_hafnia_less_silica_eV": -2.501, "slab_gap_eV": 0.033, "highest_filled_state_shares": {"O": 0.94, "Si": 0.06, "Hf": 0.0, "U": 0.0}, "lowest_empty_state_shares": {"O": 0.13, "Si": 0.0, "Hf": 0.01, "U": 0.87}, "threshold_shift_V": 0.991, "largest_force_left_eV_per_angstrom": 0.205, "dopants": {"U": {"effective_coordination_number": 4.33, "oxygen_bond_angstrom": 2.01, "share_of_its_oxygens_on_Si": 0.37, "share_of_its_oxygens_on_Hf": 0.47}}, "Si_O_Si_bridges": 41, "oxygens_on_one_Si": 14, "O_O_bonds": 0}, "structure_from_the_learned_potentials": {"cell_angstrom": [10.5, 10.5, 28.0], "elements": "O O O O O O Si O Si Si Si O O O O O Si Si Si O O O O O O Si Si Si O O O Si O O O O Si O O O O Si O O O O Si Si O O Si Si O O Si O O O O O Si Si Si Si O O O Si O O O Si O O Hf O O Hf O Hf O O O Hf O Hf O O O O Hf O Hf Hf Hf Hf O O O O O O Hf O O O Hf O Hf O O O O Hf O O Hf Hf O O O Hf O O Hf O Hf O O O Hf Hf O O O Hf Hf O O O O Hf O O U U O O O O O O O U O O U O O O", "tags": "1011100110110100010100100110001000010111100100001000111100111110010101012111221222212211122121112112112221111211222212122112211221112212211122211111111111111111", "positions_angstrom": [[8.086, 2.866, 9.596], [5.072, 6.774, 6.352], [5.729, 5.8, 9.632], [8.625, 4.039, 11.906], [3.502, 6.896, 10.33], [7.881, 7.636, 6.015], [1.552, 8.604, 6.357], [5.986, 9.602, 12.999], [4.178, 5.61, 9.594], [4.148, 9.952, 6.19], [6.518, 8.136, 12.509], [4.628, 1.045, 15.562], [2.979, 3.093, 6.259], [4.016, 1.337, 12.83], [3.766, 5.393, 8.082], [9.77, 1.144, 8.446], [4.413, 2.364, 6.49], [4.28, 7.513, 14.33], [8.202, 1.289, 8.85], [3.72, 4.261, 10.326], [1.189, 4.68, 7.841], [5.832, 3.13, 6.182], [0.566, 9.901, 9.896], [2.469, 7.542, 7.222], [9.342, 5.638, 5.294], [1.989, 6.842, 10.884], [2.911, 1.212, 11.642], [9.357, 4.074, 5.74], [6.7, 7.83, 8.206], [0.802, 9.751, 7.221], [1.038, 6.72, 9.625], [0.252, 5.694, 8.702], [4.373, 0.968, 5.642], [9.897, 6.681, 7.701], [2.63, 5.498, 5.759], [8.08, 5.822, 9.865], [3.447, 0.871, 8.644], [9.895, 1.945, 15.158], [7.97, 7.917, 13.249], [1.777, 0.173, 12.086], [1.985, 5.498, 11.905], [7.42, 2.819, 6.462], [1.883, 1.278, 8.46], [6.597, 2.062, 14.354], [0.444, 3.66, 5.652], [4.423, 2.023, 8.079], [1.805, 4.212, 6.384], [0.62, 0.262, 8.46], [0.585, 5.032, 15.46], [3.784, 10.035, 7.782], [9.432, 7.019, 6.161], [6.34, 7.835, 6.629], [2.18, 2.703, 11.618], [10.134, 4.577, 9.709], [6.879, 6.911, 9.615], [1.512, 8.14, 11.656], [8.34, 2.939, 5.054], [7.462, 1.465, 7.396], [2.278, 2.839, 14.725], [3.627, 0.76, 10.258], [2.922, 4.134, 11.698], [8.633, 4.265, 10.238], [6.851, 3.244, 15.481], [3.541, 6.37, 6.807], [8.438, 3.956, 7.138], [7.621, 0.175, 9.784], [2.795, 9.296, 5.484], [9.091, 8.998, 13.778], [5.598, 9.187, 6.064], [9.985, 9.459, 12.497], [0.24, 7.899, 5.618], [0.754, 9.581, 11.483], [7.834, 3.12, 20.928], [6.468, 1.308, 19.091], [5.002, 5.03, 17.472], [8.961, 4.885, 19.264], [7.833, 10.121, 20.928], [3.995, 1.366, 21.425], [9.211, 6.591, 17.3], [1.33, 6.616, 22.52], [7.877, 1.368, 22.885], [10.362, 6.618, 21.126], [10.361, 3.117, 21.128], [7.711, 3.057, 18.829], [2.624, 4.866, 22.896], [1.33, 3.116, 22.52], [3.738, 8.346, 19.313], [3.517, 6.124, 14.925], [9.041, 1.337, 19.207], [7.877, 4.868, 22.883], [6.584, 3.115, 22.514], [1.237, 5.04, 18.771], [9.247, 4.867, 21.412], [2.446, 3.146, 18.781], [6.257, 10.382, 14.769], [7.657, 10.104, 18.791], [0.184, 1.366, 22.941], [2.811, 8.133, 13.914], [9.069, 10.147, 17.272], [5.438, 1.365, 22.946], [6.374, 10.119, 17.015], [5.558, 4.248, 15.54], [1.33, 10.115, 22.521], [0.183, 4.867, 22.942], [2.584, 6.619, 20.939], [6.464, 4.685, 18.792], [10.363, 1.462, 17.477], [1.075, 10.207, 17.106], [5.018, 1.272, 17.652], [10.36, 10.116, 21.129], [8.172, 4.013, 14.957], [3.717, 1.415, 19.284], [5.108, 10.116, 21.133], [6.584, 6.615, 22.514], [2.625, 1.369, 22.897], [5.437, 8.365, 22.946], [5.086, 8.371, 17.562], [9.247, 1.366, 21.413], [1.221, 1.368, 19.032], [2.582, 3.12, 20.937], [7.835, 6.62, 20.927], [7.724, 6.6, 18.767], [3.986, 3.113, 17.361], [2.625, 8.368, 22.894], [3.997, 8.366, 21.423], [8.97, 8.367, 19.2], [10.356, 4.769, 17.343], [5.437, 4.866, 22.945], [7.876, 8.367, 22.882], [9.148, 3.169, 17.419], [2.4, 6.73, 18.824], [2.345, 10.144, 18.852], [0.183, 8.365, 22.942], [5.108, 3.116, 21.133], [6.697, 7.868, 10.923], [6.584, 10.115, 22.515], [9.248, 8.366, 21.412], [3.961, 4.147, 12.942], [6.483, 8.427, 19.023], [6.329, 6.646, 17.255], [5.109, 6.615, 21.131], [3.995, 4.866, 21.424], [2.582, 10.122, 20.938], [3.729, 4.893, 19.24], [10.342, 8.49, 17.173], [4.062, 2.695, 14.428], [0.012, 6.5, 13.395], [8.208, 10.183, 14.484], [1.168, 8.416, 18.985], [6.739, 2.546, 16.958], [9.914, 1.745, 12.304], [3.828, 6.686, 17.409], [5.334, 7.148, 13.14], [1.504, 6.513, 14.399], [10.071, 8.459, 15.031], [1.134, 3.056, 17.242], [9.262, 2.844, 13.559], [5.064, 8.501, 15.391], [3.846, 10.079, 17.534], [1.3, 7.147, 16.817]]}, "structure_after_r2SCAN": {"cell_angstrom": [10.5, 10.5, 28.0], "elements": "O O O O O O Si O Si Si Si O O O O O Si Si Si O O O O O O Si Si Si O O O Si O O O O Si O O O O Si O O O O Si Si O O Si Si O O Si O O O O O Si Si Si Si O O O Si O O O Si O O Hf O O Hf O Hf O O O Hf O Hf O O O O Hf O Hf Hf Hf Hf O O O O O O Hf O O O Hf O Hf O O O O Hf O O Hf Hf O O O Hf O O Hf O Hf O O O Hf Hf O O O Hf Hf O O O O Hf O O U U O O O O O O O U O O U O O O", "tags": "1011100110110100010100100110001000010111100100001000111100111110010101012111221222212211122121112112112221111211222212122112211221112212211122211111111111111111", "positions_angstrom": [[8.098, 2.864, 9.572], [5.072, 6.774, 6.352], [5.778, 5.784, 9.638], [8.668, 4.071, 11.836], [3.54, 6.924, 10.261], [7.881, 7.636, 6.015], [1.552, 8.604, 6.357], [6.138, 9.734, 12.752], [4.233, 5.62, 9.569], [4.148, 9.952, 6.19], [6.579, 8.211, 12.37], [4.904, 1.374, 15.293], [2.979, 3.093, 6.259], [3.976, 1.493, 12.835], [3.766, 5.393, 8.082], [9.77, 1.144, 8.446], [4.413, 2.364, 6.49], [4.295, 7.675, 14.166], [8.202, 1.289, 8.85], [3.778, 4.276, 10.313], [1.189, 4.68, 7.841], [5.832, 3.13, 6.182], [0.633, 9.879, 9.861], [2.469, 7.542, 7.222], [9.342, 5.638, 5.294], [2.024, 6.887, 10.779], [2.902, 1.273, 11.618], [9.357, 4.074, 5.74], [6.7, 7.83, 8.206], [0.802, 9.751, 7.221], [1.018, 6.783, 9.578], [0.252, 5.694, 8.702], [4.373, 0.968, 5.642], [9.897, 6.681, 7.701], [2.63, 5.498, 5.759], [8.128, 5.796, 9.766], [3.447, 0.871, 8.644], [10.0, 1.945, 15.059], [7.982, 7.916, 13.186], [1.792, 0.21, 12.085], [1.96, 5.544, 11.786], [7.42, 2.819, 6.462], [1.883, 1.278, 8.46], [7.058, 2.108, 14.121], [0.444, 3.66, 5.652], [4.423, 2.023, 8.079], [1.805, 4.212, 6.384], [0.62, 0.262, 8.46], [0.722, 5.16, 15.117], [3.784, 10.035, 7.782], [9.432, 7.019, 6.161], [6.34, 7.835, 6.629], [2.13, 2.74, 11.491], [10.189, 4.569, 9.727], [6.934, 6.89, 9.555], [1.614, 8.162, 11.64], [8.34, 2.939, 5.054], [7.462, 1.465, 7.396], [2.012, 2.751, 14.362], [3.636, 0.771, 10.264], [2.867, 4.166, 11.602], [8.664, 4.257, 10.168], [6.979, 3.373, 15.16], [3.541, 6.37, 6.807], [8.438, 3.956, 7.138], [7.641, 0.165, 9.777], [2.795, 9.296, 5.484], [9.145, 8.978, 13.628], [5.598, 9.187, 6.064], [9.991, 9.43, 12.326], [0.24, 7.899, 5.618], [0.822, 9.602, 11.432], [8.043, 3.342, 20.602], [6.664, 1.526, 18.813], [5.178, 5.23, 17.133], [9.159, 5.119, 18.954], [8.042, 10.343, 20.603], [4.204, 1.588, 21.1], [9.31, 6.807, 16.991], [1.538, 6.837, 22.195], [8.086, 1.59, 22.56], [10.57, 6.839, 20.801], [10.57, 3.339, 20.803], [7.916, 3.292, 18.515], [2.833, 5.088, 22.571], [1.539, 3.337, 22.195], [3.939, 8.56, 18.982], [3.536, 6.27, 14.666], [9.228, 1.562, 18.869], [8.086, 5.09, 22.558], [6.793, 3.337, 22.19], [1.435, 5.2, 18.547], [9.456, 5.088, 21.087], [2.592, 3.352, 18.474], [6.424, 10.562, 14.484], [7.836, 10.329, 18.484], [0.392, 1.588, 22.616], [2.827, 8.382, 13.88], [9.232, 10.329, 16.978], [5.646, 1.587, 22.621], [6.529, 10.349, 16.747], [5.624, 4.296, 15.119], [1.539, 10.337, 22.196], [0.392, 5.089, 22.617], [2.792, 6.841, 20.614], [6.652, 4.922, 18.465], [10.505, 1.681, 17.102], [1.232, 10.361, 16.812], [5.222, 1.495, 17.384], [10.569, 10.337, 20.804], [8.318, 4.19, 14.75], [3.922, 1.655, 18.978], [5.317, 10.338, 20.808], [6.793, 6.837, 22.189], [2.833, 1.591, 22.572], [5.646, 8.587, 22.62], [5.253, 8.581, 17.273], [9.456, 1.588, 21.088], [1.426, 1.583, 18.676], [2.791, 3.342, 20.612], [8.044, 6.842, 20.602], [7.862, 6.786, 18.443], [4.057, 3.305, 16.969], [2.834, 8.59, 22.569], [4.205, 8.587, 21.098], [9.191, 8.582, 18.888], [10.572, 5.03, 17.062], [5.646, 5.088, 22.62], [8.085, 8.589, 22.557], [9.339, 3.429, 17.124], [2.587, 6.91, 18.51], [2.529, 10.365, 18.529], [0.392, 8.586, 22.617], [5.317, 3.338, 20.808], [6.821, 7.879, 10.825], [6.793, 10.336, 22.19], [9.457, 8.588, 21.087], [3.827, 4.24, 12.908], [6.699, 8.619, 18.698], [6.473, 6.843, 16.915], [5.317, 6.837, 20.806], [4.204, 5.087, 21.099], [2.791, 10.344, 20.613], [3.956, 5.086, 18.891], [10.491, 8.666, 16.975], [3.824, 2.885, 14.426], [-0.035, 6.557, 13.141], [8.331, 10.17, 14.362], [1.384, 8.62, 18.697], [6.86, 2.827, 16.705], [9.934, 1.743, 12.238], [3.998, 6.885, 17.09], [5.314, 7.315, 12.951], [1.467, 6.764, 14.112], [10.239, 8.481, 14.799], [1.297, 3.297, 16.921], [9.379, 2.926, 13.44], [5.154, 8.687, 15.151], [4.018, 10.323, 17.207], [1.366, 7.132, 16.661]]}, "run_times": ["melt and quench of 2 cells with the learned potential PET-MAD, 64 runs (160 atoms): 1,976 to 4,891 s each on 4 vCPUs (AMD EPYC, Intel Xeon).", "r²SCAN relaxation, 128 runs (160 atoms): 357 to 4,882 s each on 16 vCPUs (AMD EPYC, Intel Xeon).", "HSE06 single point, 4 runs (160 atoms): 571 to 777 s each on 16 vCPUs (AMD EPYC)."]}